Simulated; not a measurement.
{"material": "amorphous Zr₀.₈Y₀.₂O₁.₉ on Si", "family": "amorphous insulators on silicon, germanium and other cubic channels", "design": {"channel": "Si", "host": "Zr", "guest": "Y", "share": 0.2, "nitrogen": 0}, "what": "one cell of amorphous Zr₀.₈Y₀.₂O₁.₉", "formula": "Y6Zr24O57", "method": "Quenched from the melt with the learned potential PET-MAD, which also gave the vibrations, and relaxed with its cell in r²SCAN (our DFT code). The gap with vibrations is from one snapshot, so its difference from the gap at rest is noisy. A gap is at Γ. It passes over one filled level for every 20 anions, and up to as many empty ones that are spread over fewer than ten atoms. The optical permittivity is from r²SCAN in VASP.", "check_against_measurements": {"summary": "This method failed its check, against internal photoemission from one group on 12 channels and photoemission from seven groups on silicon. Between channels, a change in the insulator's conduction edge over the channel's valence edge was 0.68 eV off (root mean square), where 0.5 was allowed and predicting no change gives 0.70. A change of insulator was 0.69 eV off for electrons, against 0.64, and 0.87 for holes, against 0.92. Without silica, both were about twice as far off as predicting no change. Against internal photoemission, the conduction edges of insulators other than silica lay 0.5 eV too low on silicon, on average, and 0.5 eV too high on germanium. Barriers for holes were 0.7 eV too high on average, and Al₂O₃'s and HfO₂'s on silicon 0.9 to 2.3 eV too high. Nine of the alloy channels weren't compared, SiGe among them. The channel's gap, which the barrier for electrons subtracts, is unchecked, as are the density, the permittivity and the bonds.", "properties": {}}, "caveats": ["By our own rule, a cell is partly crystallised if its cations' strongest Bragg peak is over half a perfect crystal's. Glassy ones have 0.15 to 0.4 of it, and some lie between.", "The hybrid's gaps of these glasses can miss those of real films by about 2 eV either way. Silica's is 9.9 eV against a measured 8.9 (Afanas'ev and Stesmans, 2000)."], "quench_ps": 13.8, "partly_crystallised": false, "density_g_cm3": 5.144, "optical_permittivity_zz": 4.237, "gap_ev": {"r2scan": 4.26, "hse06": 5.342, "dielectric_dependent_pbe0": 5.976, "dielectric_dependent_pbe0_with_vibrations": 5.624}, "cations": {"Y": {"anions_around": 6.333, "median_bond_angstrom": 2.291}, "Zr": {"anions_around": 6.417, "median_bond_angstrom": 2.111}}, "largest_force_left_ev_angstrom": 0.042, "structure_from_learned_potential": {"lattice_angstrom": [[10.552, 0.0, 0.0], [0.0, 10.552, 0.0], [0.0, 0.0, 10.552]], "sites_fractional": [["Y", 0.1116, 0.3022, 0.5179], ["O", 0.9191, 0.5076, 0.0824], ["O", 0.5821, 0.3594, 0.8083], ["Zr", 0.866, 0.0776, 0.4582], ["O", 0.1778, 0.0265, 0.915], ["O", 0.5275, 0.4819, 0.3601], ["O", 0.8108, 0.6978, 0.3918], ["O", 0.7695, 0.4094, 0.6349], ["Zr", 0.333, 0.1036, 0.3142], ["O", 0.7655, 0.2858, 0.9955], ["O", 0.6582, 0.272, 0.2166], ["Zr", 0.3424, 0.4683, 0.3018], ["Zr", 0.8908, 0.8293, 0.2745], ["O", 0.9483, 0.9717, 0.8622], ["Zr", 0.0616, 0.884, 0.0037], ["O", 0.9266, 0.9754, 0.1154], ["O", 0.0571, 0.7344, 0.2219], ["Zr", 0.8326, 0.1022, 0.967], ["Zr", 0.8333, 0.351, 0.1788], ["O", 0.1635, 0.9542, 0.1662], ["Zr", 0.1427, 0.5891, 0.6105], ["Y", 0.6103, 0.9044, 0.834], ["O", 0.7051, 0.099, 0.7987], ["O", 0.5612, 0.7619, 0.3253], ["O", 0.5742, 0.6733, 0.8955], ["Zr", 0.3319, 0.9969, 0.0331], ["O", 0.2145, 0.7219, 0.4802], ["O", 0.5078, 0.2741, 0.5951], ["O", 0.3738, 0.2847, 0.3771], ["Y", 0.2942, 0.8661, 0.6131], ["O", 0.6791, 0.6389, 0.5941], ["O", 0.479, 0.1071, 0.0636], ["Y", 0.6436, 0.8259, 0.5024], ["O", 0.2409, 0.1693, 0.1388], ["O", 0.5218, 0.0939, 0.3462], ["Zr", 0.5726, 0.2762, 0.3878], ["O", 0.2189, 0.7683, 0.0114], ["Zr", 0.9191, 0.8367, 0.7123], ["O", 0.3605, 0.2911, 0.8966], ["O", 0.749, 0.952, 0.346], ["O", 0.8114, 0.9285, 0.5934], ["Zr", 0.3778, 0.351, 0.7123], ["Zr", 0.9471, 0.4007, 0.8704], ["O", 0.675, 0.5184, 0.1084], ["O", 0.3012, 0.5455, 0.9978], ["Zr", 0.8524, 0.5397, 0.5143], ["O", 0.7807, 0.7798, 0.8308], ["O", 0.7924, 0.5187, 0.8542], ["Zr", 0.6266, 0.549, 0.7526], ["O", 0.1086, 0.4342, 0.9574], ["O", 0.1568, 0.1705, 0.369], ["O", 0.0418, 0.4476, 0.714], ["O", 0.9709, 0.2272, 0.0862], ["O", 0.4287, 0.5373, 0.7483], ["O", 0.411, 0.3855, 0.146], ["O", 0.4182, 0.8765, 0.9093], ["O", 0.3867, 0.9192, 0.2035], ["Zr", 0.2338, 0.8097, 0.299], ["Y", 0.5963, 0.9504, 0.2004], ["O", 0.982, 0.7107, 0.9683], ["O", 0.7106, 0.1869, 0.4993], ["Zr", 0.681, 0.246, 0.6826], ["Zr", 0.6596, 0.6043, 0.2776], ["O", 0.5035, 0.8758, 0.6473], ["O", 0.7836, 0.4587, 0.3477], ["Zr", 0.1244, 0.5973, 0.0856], ["Zr", 0.3665, 0.679, 0.8882], ["O", 0.0975, 0.9282, 0.6711], ["O", 0.7526, 0.7588, 0.1524], ["Zr", 0.0847, 0.1007, 0.7531], ["O", 0.0294, 0.4897, 0.4668], ["O", 0.9968, 0.9662, 0.3611], ["O", 0.9791, 0.1558, 0.5904], ["O", 0.9061, 0.2131, 0.3203], ["O", 0.3037, 0.6472, 0.2396], ["Zr", 0.2509, 0.3399, 0.0439], ["O", 0.2679, 0.4442, 0.5658], ["O", 0.9462, 0.2156, 0.8303], ["O", 0.2383, 0.7023, 0.7416], ["Zr", 0.0501, 0.1142, 0.2189], ["Zr", 0.7908, 0.6489, 0.9946], ["Y", 0.5574, 0.3003, 0.0219], ["O", 0.2905, 0.9542, 0.4261], ["O", 0.1709, 0.4395, 0.2032], ["O", 0.224, 0.2134, 0.6828], ["O", 0.6933, 0.9854, 0.0171], ["O", 0.962, 0.6766, 0.6209]]}, "structure_after_r2scan": {"lattice_angstrom": [[10.758, -0.029, 0.058], [-0.029, 10.377, 0.441], [0.058, 0.441, 10.53]], "sites_fractional": [["Y", 0.1458, 0.311, 0.4892], ["O", 0.926, 0.5015, 0.0906], ["O", 0.5921, 0.3449, 0.8143], ["Zr", 0.8741, 0.0862, 0.4472], ["O", 0.177, 0.019, 0.9028], ["O", 0.526, 0.4795, 0.3432], ["O", 0.8106, 0.7051, 0.3969], ["O", 0.7767, 0.416, 0.6462], ["Zr", 0.3283, 0.1262, 0.3035], ["O", 0.784, 0.2648, 0.0206], ["O", 0.6467, 0.2739, 0.223], ["Zr", 0.3578, 0.4757, 0.2565], ["Zr", 0.8818, 0.8437, 0.268], ["O", 0.9437, 0.9706, 0.8545], ["Zr", 0.0588, 0.8798, 0.9978], ["O", 0.9266, 0.991, 0.1016], ["O", 0.0359, 0.7402, 0.2147], ["Zr", 0.8197, 0.0886, 0.9513], ["Zr", 0.8126, 0.363, 0.1913], ["O", 0.1535, 0.9462, 0.1533], ["Zr", 0.1419, 0.5879, 0.6288], ["Y", 0.5987, 0.8953, 0.8355], ["O", 0.7026, 0.0868, 0.7911], ["O", 0.5651, 0.7649, 0.3331], ["O", 0.5741, 0.6657, 0.9026], ["Zr", 0.3253, 0.9861, 0.0301], ["O", 0.1984, 0.7373, 0.493], ["O", 0.5178, 0.2811, 0.5966], ["O", 0.3556, 0.2958, 0.395], ["Y", 0.289, 0.876, 0.6154], ["O", 0.6752, 0.6392, 0.5985], ["O", 0.4804, 0.09, 0.0473], ["Y", 0.6435, 0.8336, 0.5075], ["O", 0.2468, 0.1509, 0.1246], ["O", 0.5099, 0.0955, 0.3496], ["Zr", 0.5603, 0.2736, 0.3947], ["O", 0.2086, 0.7507, 0.0086], ["Zr", 0.9204, 0.8358, 0.7129], ["O", 0.3508, 0.2935, 0.8952], ["O", 0.7467, 0.9658, 0.3366], ["O", 0.8188, 0.9326, 0.5835], ["Zr", 0.381, 0.3503, 0.7099], ["Zr", 0.9601, 0.3958, 0.8999], ["O", 0.6831, 0.5188, 0.1213], ["O", 0.3478, 0.5336, 0.0521], ["Zr", 0.862, 0.5446, 0.5215], ["O", 0.7702, 0.7784, 0.8225], ["O", 0.7962, 0.5092, 0.8719], ["Zr", 0.6327, 0.5441, 0.7646], ["O", 0.1311, 0.4858, 0.9573], ["O", 0.1487, 0.1733, 0.3443], ["O", 0.0477, 0.4473, 0.7397], ["O", 0.0499, 0.2582, 0.0387], ["O", 0.4367, 0.5307, 0.7638], ["O", 0.404, 0.3199, 0.1573], ["O", 0.4107, 0.8609, 0.9127], ["O", 0.3755, 0.9087, 0.2052], ["Zr", 0.2158, 0.8187, 0.3095], ["Y", 0.5833, 0.9529, 0.2033], ["O", 0.9701, 0.7182, 0.9574], ["O", 0.7171, 0.1941, 0.4938], ["Zr", 0.6903, 0.2483, 0.6776], ["Zr", 0.6674, 0.6125, 0.2865], ["O", 0.5007, 0.8808, 0.6461], ["O", 0.784, 0.461, 0.3592], ["Zr", 0.1144, 0.5949, 0.111], ["Zr", 0.3666, 0.6655, 0.8997], ["O", 0.0926, 0.9336, 0.6717], ["O", 0.7555, 0.7541, 0.1532], ["Zr", 0.0751, 0.1108, 0.7434], ["O", 0.034, 0.4912, 0.4807], ["O", 0.9957, 0.9676, 0.3528], ["O", 0.9895, 0.1709, 0.5674], ["O", 0.9078, 0.2122, 0.2831], ["O", 0.2685, 0.6477, 0.2557], ["Zr", 0.2406, 0.3396, 0.038], ["O", 0.2703, 0.4552, 0.5851], ["O", 0.9317, 0.2193, 0.8201], ["O", 0.2466, 0.6961, 0.7473], ["Zr", 0.057, 0.1204, 0.1914], ["Zr", 0.79, 0.6511, 0.9928], ["Y", 0.5556, 0.2845, 0.0251], ["O", 0.2837, 0.9654, 0.4196], ["O", 0.1748, 0.4238, 0.2128], ["O", 0.2284, 0.2092, 0.6736], ["O", 0.686, 0.9681, 0.0169], ["O", 0.9599, 0.6753, 0.6296]]}, "run_times": ["r²SCAN and HSE06 on the channel's crystal in our DFT code (8 atoms): 26 s on 16 vCPUs (Intel Xeon).", "melt, quench and vibrations of the glass with PET-MAD, 6 runs (87 atoms): 726 to 2,023 s each on 4 vCPUs (AMD EPYC, Intel Xeon).", "r²SCAN relaxation of the glass in our DFT code, 6 runs (87 atoms): 100 to 357 s each on 16 vCPUs (AMD EPYC, Intel Xeon).", "levels of the glass in our DFT code, once with HSE06 and twice with dielectric-dependent PBE0, 6 runs (87 atoms): 132 to 382 s each on 16 vCPUs (AMD EPYC).", "melt and quench of the insulator on the channel with PET-MAD, 10 runs (220 atoms): 819 to 1,612 s each on 16 vCPUs (AMD EPYC, Intel Xeon).", "r²SCAN relaxation of the stack in our DFT code, 10 runs (220 atoms): 90 to 190 s each on 16 vCPUs (AMD EPYC, Intel Xeon)."]}